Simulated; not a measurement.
{"formula": "UO2", "space_group": "Fm-3m", "property": "altermagnetism and spin splitting", "method": {"name": "r²SCAN+U (U = 1 eV on uranium)", "program": "dft", "known_error": "Its classing of a given order agreed with a second analysis for all 137 antiferromagnets in our tests, so it is as sure as the calculated order and structure."}, "notes": ["In the calculated order, spins are opposed in half of the U–U pairs at 3.88 Å and in all at 5.49 Å. The real crystal's pattern can be another.", "The values leave out spin–orbit coupling.", "The remaining notes are on the crystal's structure and ground state.", "A real form can lie above another if it is made at high pressure or temperature. DFT can also misrank two forms, as r²SCAN puts rutile above anatase, and hcp Co above bcc.", "The moments on uranium are the spins alone, without the orbital moment, which opposes the spin and is usually as large or larger. The real moments on uranium, and their order, may be quite different, or they may vanish.", "An order of f orbitals can distort a crystal far more here than it really does.", "In our tests on UO₂, CeO₂ and CeF₃, the gap in r²SCAN+U was about 1 to 3 eV too narrow (against the measured gaps in Chen and Kaltsoyannis, J. Phys. Chem. C 126, 11426, 2022; Lukens et al., Chemical Science, 2023; and Itoh et al., Journal of Luminescence, 2009).", "r²SCAN+U can choose the wrong magnetic order, or give one to a crystal that really has none."], "caution": "The crystal's structure or ground state is in some doubt; see the notes after the results.", "structure": {"cell": {"a": 5.486}, "sites": [["U", "4a", 0, 0, 0], ["O", "8c", 0.25, 0.25, 0.25]], "relaxed_in": "r²SCAN+U (U = 1 eV on uranium)", "starting_structure": "a measured one from the Crystallography Open Database"}, "values": {"is_altermagnet": false, "largest_spin_moment_within_a_sphere_μB": 1.7}, "measured": ["Measured: ordered moment 1.8 μB (for U, neutron diffraction)."], "ground_state": {"method": "r²SCAN+U", "program": "dft", "energy_above_hull_meV_per_atom": 14, "magnetic_order": "antiferromagnetic"}, "notes_on_the_results": {"notes": ["It isn't an altermagnet, since a translation takes one spin's atoms to the other's, which makes the two spins' bands the same at every k-point. None of the orders that were searched is one.", "The remaining notes are on the crystal's structure and ground state.", "The crystal lies 14 meV per atom above another structure of this formula, one from our own calculations in space group Cmce.", "An order of the f orbitals strains the crystal by up to 2.7% and shifts atoms by up to 0.01 Å, which is averaged out in the structure that is given."]}}